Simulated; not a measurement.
{"formula": "Sb2S6O21", "space_group": "P-1", "property": "electric field gradients and quadrupole couplings", "method": {"name": "r²SCAN+rVV10", "program": "dft", "known_error": "In our tests on 74 crystals, 83 quadrupole couplings of various elements lay typically 10% from the measured ones, and within 25% four times in five, though small ones can be far off."}, "notes": ["The gradients are for atoms at rest. Vzz is the tensor's principal value of largest size. A coupling is the size of eQVzz/h, for the isotope's tabulated quadrupole moment Q (Stone, IAEA, INDC(NDS)-0833, 2021). A site's number counts its element's sites in the structure's order.", "Spin–orbit coupling is left out, which can move the gradients at and beside Sb. In our tests it moved some heavy elements' by next to nothing, and Bi's in Bi₂Se₃ by over half.", "The remaining notes are on the crystal's structure and ground state.", "The gap in r²SCAN+rVV10 is typically 20 to 30% too narrow, by our tests.", "With spin–orbit coupling a gap in r²SCAN+rVV10 is usually too narrow, so it needn't be nearer the real one than the gap without."], "caution": "Some of these results are doubtful; see the notes after them.", "structure": {"cell": {"a": 6.625, "b": 9.602, "c": 12.172, "alpha": 87.78, "beta": 83.79, "gamma": 83.77}, "sites": [["Sb", "2i", 0.211, 0.4079, 0.2856], ["Sb", "2i", 0.2356, 0.0819, 0.7436], ["S", "2i", 0.0878, 0.3231, 0.9243], ["S", "2i", 0.1097, 0.7005, 0.4563], ["S", "2i", 0.2863, 0.0247, 0.2078], ["S", "2i", 0.3464, 0.4357, 0.7556], ["S", "2i", 0.4301, 0.8091, 0.9096], ["S", "2i", 0.4722, 0.7721, 0.5469], ["O", "2i", 0.0026, 0.2937, 0.4357], ["O", "2i", 0.0548, 0.3405, 0.0404], ["O", "2i", 0.0667, 0.6255, 0.1454], ["O", "2i", 0.0818, 0.8239, 0.3876], ["O", "2i", 0.0891, 0.5694, 0.4009], ["O", "2i", 0.1129, 0.9655, 0.176], ["O", "2i", 0.1753, 0.1752, 0.8983], ["O", "2i", 0.2331, 0.5619, 0.7216], ["O", "2i", 0.2485, 0.1334, 0.2879], ["O", "2i", 0.272, 0.8993, 0.8556], ["O", "2i", 0.287, 0.4109, 0.8865], ["O", "2i", 0.299, 0.311, 0.7024], ["O", "2i", 0.3269, 0.8427, 0.6272], ["O", "2i", 0.3511, 0.6753, 0.4738], ["O", "2i", 0.3797, 0.7828, 0.0238], ["O", "2i", 0.3799, 0.092, 0.0929], ["O", "2i", 0.4093, 0.1442, 0.5287], ["O", "2i", 0.4009, 0.3499, 0.4057], ["O", "2i", 0.4305, 0.562, 0.2495], ["O", "2i", 0.448, 0.9139, 0.2375], ["O", "2i", 0.4889, 0.311, 0.1562]], "relaxed_in": "r²SCAN+rVV10", "starting_structure": "a measured one from the Crystallography Open Database"}, "values": {"sites": {"Sb1": {"Vzz_1e21_V_per_m2": -22.3, "asymmetry": 0.16, "Vzz_axis": "at 26° to its shortest bond (to O)", "isotope": "121Sb", "quadrupole_coupling_size_MHz": 293, "highest_NQR_line_MHz": 87.4}, "Sb2": {"Vzz_1e21_V_per_m2": -21.0, "asymmetry": 0.38, "Vzz_axis": "at 33° to its shortest bond (to O)", "isotope": "121Sb", "quadrupole_coupling_size_MHz": 276, "highest_NQR_line_MHz": 80.6}, "S1": {"Vzz_1e21_V_per_m2": 7.7, "asymmetry": 0.96, "isotope": "33S", "quadrupole_coupling_size_MHz": 12.9, "highest_NQR_line_MHz": 7.39}, "S2": {"Vzz_1e21_V_per_m2": 7.1, "asymmetry": 0.7, "isotope": "33S", "quadrupole_coupling_size_MHz": 11.9, "highest_NQR_line_MHz": 6.43}, "S3": {"Vzz_1e21_V_per_m2": 6.48, "asymmetry": 0.66, "isotope": "33S", "quadrupole_coupling_size_MHz": 10.9, "highest_NQR_line_MHz": 5.82}, "S4": {"Vzz_1e21_V_per_m2": 6.0, "asymmetry": 0.66, "isotope": "33S", "quadrupole_coupling_size_MHz": 10.1, "highest_NQR_line_MHz": 5.39}, "S5": {"Vzz_1e21_V_per_m2": 8.06, "asymmetry": 0.72, "isotope": "33S", "quadrupole_coupling_size_MHz": 13.5, "highest_NQR_line_MHz": 7.33}, "S6": {"Vzz_1e21_V_per_m2": -7.12, "asymmetry": 0.88, "isotope": "33S", "quadrupole_coupling_size_MHz": 12.0, "highest_NQR_line_MHz": 6.7}, "O1": {"Vzz_1e21_V_per_m2": 14.0, "asymmetry": 0.17, "isotope": "17O", "quadrupole_coupling_size_MHz": 8.64, "highest_NQR_line_MHz": 2.58}, "O2": {"Vzz_1e21_V_per_m2": 12.3, "asymmetry": 0.23, "isotope": "17O", "quadrupole_coupling_size_MHz": 7.59, "highest_NQR_line_MHz": 2.25}, "O3": {"Vzz_1e21_V_per_m2": 12.9, "asymmetry": 0.16, "isotope": "17O", "quadrupole_coupling_size_MHz": 7.98, "highest_NQR_line_MHz": 2.38}, "O4": {"Vzz_1e21_V_per_m2": 12.4, "asymmetry": 0.26, "isotope": "17O", "quadrupole_coupling_size_MHz": 7.7, "highest_NQR_line_MHz": 2.28}, "O5": {"Vzz_1e21_V_per_m2": 15.9, "asymmetry": 0.24, "isotope": "17O", "quadrupole_coupling_size_MHz": 9.84, "highest_NQR_line_MHz": 2.92}, "O6": {"Vzz_1e21_V_per_m2": 13.1, "asymmetry": 0.2, "isotope": "17O", "quadrupole_coupling_size_MHz": 8.13, "highest_NQR_line_MHz": 2.42}, "O7": {"Vzz_1e21_V_per_m2": 14.9, "asymmetry": 0.35, "isotope": "17O", "quadrupole_coupling_size_MHz": 9.23, "highest_NQR_line_MHz": 2.71}, "O8": {"Vzz_1e21_V_per_m2": 12.1, "asymmetry": 0.15, "isotope": "17O", "quadrupole_coupling_size_MHz": 7.51, "highest_NQR_line_MHz": 2.24}, "O9": {"Vzz_1e21_V_per_m2": 12.7, "asymmetry": 0.19, "isotope": "17O", "quadrupole_coupling_size_MHz": 7.88, "highest_NQR_line_MHz": 2.35}, "O10": {"Vzz_1e21_V_per_m2": 15.1, "asymmetry": 0.37, "isotope": "17O", "quadrupole_coupling_size_MHz": 9.33, "highest_NQR_line_MHz": 2.73}, "O11": {"Vzz_1e21_V_per_m2": 16.8, "asymmetry": 0.88, "isotope": "17O", "quadrupole_coupling_size_MHz": 10.4, "highest_NQR_line_MHz": 2.8}, "O12": {"Vzz_1e21_V_per_m2": 14.3, "asymmetry": 0.26, "isotope": "17O", "quadrupole_coupling_size_MHz": 8.82, "highest_NQR_line_MHz": 2.61}, "O13": {"Vzz_1e21_V_per_m2": 12.8, "asymmetry": 0.28, "isotope": "17O", "quadrupole_coupling_size_MHz": 7.93, "highest_NQR_line_MHz": 2.34}, "O14": {"Vzz_1e21_V_per_m2": 17.8, "asymmetry": 0.74, "isotope": "17O", "quadrupole_coupling_size_MHz": 11.0, "highest_NQR_line_MHz": 3.04}, "O15": {"Vzz_1e21_V_per_m2": 11.7, "asymmetry": 0.36, "isotope": "17O", "quadrupole_coupling_size_MHz": 7.25, "highest_NQR_line_MHz": 2.12}, "O16": {"Vzz_1e21_V_per_m2": 16.6, "asymmetry": 0.84, "isotope": "17O", "quadrupole_coupling_size_MHz": 10.3, "highest_NQR_line_MHz": 2.79}, "O17": {"Vzz_1e21_V_per_m2": 12.8, "asymmetry": 0.25, "isotope": "17O", "quadrupole_coupling_size_MHz": 7.9, "highest_NQR_line_MHz": 2.34}, "O18": {"Vzz_1e21_V_per_m2": 16.4, "asymmetry": 0.36, "isotope": "17O", "quadrupole_coupling_size_MHz": 10.2, "highest_NQR_line_MHz": 2.98}, "O19": {"Vzz_1e21_V_per_m2": 15.2, "asymmetry": 0.14, "isotope": "17O", "quadrupole_coupling_size_MHz": 9.4, "highest_NQR_line_MHz": 2.81}, "O20": {"Vzz_1e21_V_per_m2": 14.7, "asymmetry": 0.36, "isotope": "17O", "quadrupole_coupling_size_MHz": 9.09, "highest_NQR_line_MHz": 2.66}, "O21": {"Vzz_1e21_V_per_m2": 13.9, "asymmetry": 0.28, "isotope": "17O", "quadrupole_coupling_size_MHz": 8.62, "highest_NQR_line_MHz": 2.55}}}, "ground_state": {"method": "r²SCAN+rVV10", "program": "dft", "energy_above_hull_meV_per_atom": 0, "magnetic_order": "none"}, "notes_on_the_results": {"notes": ["By Löwdin's projections, Sb1's p orbital along the axis of Vzz holds 0.58 electrons, and the two across it 0.44 each on average; Sb2's p orbital along the axis of Vzz holds 0.58 electrons, and the two across it 0.45 each on average. These counts move charge from anions to cations, so they compare only between sites with like neighbours, and to about 0.03 electron. In our tests an imbalance of under 0.2 electron followed the gradient poorly.", "Where the asymmetry is near 1, Vzz's sign and axis say little.", "The remaining notes are on the crystal's structure and ground state.", "The ground state's band edges weren't searched for again with spin–orbit coupling, so its gap with that may be too wide."]}, "run_times": {"this_property": ["r²SCAN+rVV10 single point with electric field gradients (58 atoms, 60 k-points): 45 s on 16 vCPUs (AMD EPYC).", "r²SCAN+rVV10 single point (58 atoms, 60 k-points): 2.3 min on 16 vCPUs (Intel Xeon).", "Together these used 49 vCPU-minutes."]}}